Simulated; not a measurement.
{"formula": "YAuSe2", "space_group": "Pmn2_1", "property": "large polarons", "method": {"name": "r²SCAN+rVV10, by Fröhlich's model and Feynman's solution of it, from the band masses, the Born charges and the vibrations at Γ, with the response to a field in r²SCAN", "program": "dft", "known_error": "In our tests on six simple semiconductors and halides, the electrons' coupling lay within 20% of the value that follows from measurements in five (listed by Devreese, arXiv:cond-mat/0004497) and was half of it in CuCl (whose measured phonon we took from memory), and holes, edges of d or f bands and compounds of Pb, Bi or Po weren't tested."}, "notes": ["Spin–orbit coupling is left out. Where an edge is made of the levels of Au or Se, other than s levels, it can change that carrier's mass severalfold, and the other values change with the mass.", "Masses are in electron masses, at the polar phonons' energy from each band edge, and α is the Fröhlich coupling. The model leaves out short-range forces, which can trap a carrier whatever its α.", "Here k is in the reciprocal vectors of the cell that is given.", "The remaining notes are on the crystal's structure and ground state.", "The gap in r²SCAN+rVV10 is typically 20 to 30% too narrow, by our tests.", "With spin–orbit coupling a gap in r²SCAN+rVV10 is usually too narrow, so it needn't be nearer the real one than the gap without."], "caution": "Some of these results are doubtful; see the notes after them.", "values": {"electron_frohlich_coupling": 1.13, "electron_polaron_binding_meV": 22, "electron_polaron_mass_m_e": 0.5, "hole_frohlich_coupling": 1.45, "hole_polaron_binding_meV": 28, "hole_polaron_mass_m_e": 0.78, "mean_longitudinal_polar_phonon_meV": 19}, "structure": {"cell": {"a": 4.243, "b": 7.33, "c": 6.412}, "sites": [["Y", "2a", 0, 0.2481, 0], ["Au", "2a", 0, 0.7626, 0.058], ["Se", "2a", 0, 0.5361, 0.3348], ["Se", "2a", 0, 0.9348, 0.7292]], "relaxed_in": "r²SCAN+rVV10", "starting_structure": "a calculated one from the Alexandria database"}, "ground_state": {"method": "r²SCAN+rVV10", "program": "dft", "energy_above_hull_meV_per_atom": 68, "magnetic_order": "none"}, "notes_on_the_results": {"notes": ["ε∞ is 8.52 and ε₀ is 19.8, and 1/ε∞ − 1/ε₀, as a mean over directions, is 0.0668. The longitudinal polar modes that screen most lie between 7 and 29 meV. One mean stands for them only roughly.", "Electrons, at the zone-boundary point k = (0.5, 0.5, 0): the conductivity mass is 0.39, and α uses ⟨√m⟩² = 0.37, over 2 bands. Summed over the polar modes, α is 1.13, and with a mean phonon of 19 meV the length √(ħ/2mω) is 23.0 Å. The polaron is bound by 22.2 meV, and its mass is 0.50. With the band's anisotropy, the coupling is taken to add to the polaron's mass as α = 1.29 would in a round band. By direction and band, the masses run from about 0.15 to 1.4 or more, so one mass stands for them only roughly.", "Holes, at a point near k = (0.16, 0, 0.29): the conductivity mass is 0.60, and α uses ⟨√m⟩² = 0.61. Summed over the polar modes, α is 1.45, and with a mean phonon of 19 meV the length √(ħ/2mω) is 18.1 Å. The polaron is bound by 28.2 meV, and its mass is 0.78.", "With so narrow a calculated gap, ε∞ and a light band's mass can be far off, and the polarons' values with them."]}, "run_times": {"this_property": ["r²SCAN+rVV10 finite-difference Γ-point phonons with their ground state (8 atoms, 90 k-points): 44 s on 16 vCPUs (AMD EPYC).", "r²SCAN DFPT permittivity and Born charges with their ground state (8 atoms, 90 k-points, further k-points of its own for the field's response): 44 s on 16 vCPUs (AMD EPYC).", "r²SCAN+rVV10 single point with band energies, 2 runs (8 atoms, 48 k-points): 5 s (bands at 1 k-point) and 12 s (bands at 56 k-points) on 4 vCPUs (AMD EPYC).", "r²SCAN+rVV10 single point with band energies (8 atoms, 48 k-points, bands at 197 k-points): 9 s on 16 vCPUs (AMD EPYC).", "Together these used 27 vCPU-minutes."]}}